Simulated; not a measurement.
{"material": "amorphous Al₅₁Si₄₉ oxide", "family": "silicate glasses and oxynitrides", "design": {"base": "Al", "second": "Si", "second_percent": 49, "third": null, "third_percent": 0, "fourth": null, "fourth_percent": 0, "nitrogen": 0}, "nominal_atomic_percent": {"Al": 18.58, "O": 63.57, "Si": 17.85}, "method": "One cell of this glass, which learned potentials quenched from the melt and DFT then relaxed. One cell's values scatter about the glass's. Springs kept the hot anions from pairing. So fast a quench leaves more disorder than a real glass has, and the composition may really crystallise or unmix. VASP then calculated the cells in r²SCAN+rVV10 at one k-point, without spin. A cell counts as relaxed if no force is over 0.15 eV/Å. A learned potential proposes how the ions follow a strain or a field, and directions in which it slides are pinned. That can leave one cell's modulus a fifth too high. The moduli are Voigt's averages, an upper bound. Neighbours are counted within 1.32 times the cation's usual distance to its three nearest anions, and their means are over the cations. The mean bond length averages each kind of bond's median. The formation energy is from the elements' crystals and molecules, whose runs had their own cutoff and k-meshes, with no correction. The electrons' responses are plain r²SCAN's. The spectrum is of independent electrons on a finer mesh, with the empty bands raised by HSE06's shift. Tauc's line is fitted where α is 30,000 to 200,000 per cm, and no gap is given where it ends well below the cells' lowest transitions. The index is at 633 nm, from ε∞ in a finite field, with that spectrum's dispersion.", "check_against_measurements": {"summary": "Against measurements on dense films and bulk glasses of oxides and oxynitrides, this method's mean error, and its root-mean-square error in a change, were: density 1% low and 5% (45 cases); Young's modulus 18% low and 21% (29 cases); index 1% high and 3% (34 cases); dielectric constant κ 3% low and 37% (76 cases); Tauc gap 13% low and 23% (31 cases, and 1 with no value). Over amorphous materials of all sorts, they were 1% high and 2% for 50 bond lengths, and 1% high and 13% for 53 coordination numbers. No formation energy or thermal conductivity was compared.", "properties": {"density": {"bar": "met", "least_change_taken_as_resolved": "12%"}, "Young's modulus": {"bar": "missed, with an error in a change of 21% (23% among films), against a bar of 11% and 64% for predicting no change", "least_change_taken_as_resolved": "26%"}, "refractive index": {"bar": "missed, with an error in a change of 4.1% among films, against a bar of 3.5% and 19% for predicting no change", "least_change_taken_as_resolved": "7%"}, "dielectric constant κ": {"bar": "missed, with an error in a change of 37% (45% among films), against a bar of 15% and 90% for predicting no change", "least_change_taken_as_resolved": "57%"}, "Tauc gap": {"bar": "missed, with an error in a change of 23%, against a bar of 9% and 39% for predicting no change", "least_change_taken_as_resolved": "26%"}, "mean bond length": {"bar": "missed, with an error in a change of 2.7% among films, against a bar of 2% and 22% for predicting no change", "least_change_taken_as_resolved": "4%"}, "mean coordination number": {"bar": "missed, with an error in a change of 13% (15% among films), against a bar of 10% and 69% for predicting no change", "least_change_taken_as_resolved": "17%"}}}, "atoms_in_the_cell": {"Al": 18, "O": 63, "Si": 18}, "density_g_per_cm3": 2.578, "youngs_modulus_gpa": 83.946, "mean_coordination": 4.194, "mean_bond_length_angstrom": 1.718, "formation_energy_ev_per_atom": -3.027, "static_dielectric_constant": 5.747, "refractive_index": 1.55, "tauc_gap_ev": 6.379, "bulk_modulus_gpa": 50.844, "shear_modulus_gpa": 34.268, "electronic_dielectric_constant": 2.374, "hse06_gap_between_levels_at_gamma_ev": 5.617, "failures": [], "structure_from_the_learned_potential": {"cubic_cell_side_angstrom": 10.915, "positions_angstrom": {"Al": [[6.503, 1.967, 5.963], [6.598, 2.864, 1.719], [9.154, 0.993, 0.302], [7.599, 7.179, 7.784], [5.61, 4.778, 8.861], [4.195, 1.188, 0.295], [3.485, 9.339, 9.419], [4.061, 3.084, 6.858], [7.905, 10.095, 8.579], [7.926, 8.506, 3.087], [10.773, 9.711, 2.068], [7.119, 1.986, 9.903], [4.337, 1.569, 3.597], [3.913, 4.066, 1.48], [7.212, 7.23, 10.323], [3.16, 9.996, 1.717], [10.163, 6.042, 6.367], [2.254, 1.12, 8.56]], "O": [[0.217, 7.35, 0.226], [5.747, 7.672, 0.272], [7.342, 0.751, 5.027], [3.669, 3.803, 8.596], [1.607, 4.964, 3.388], [3.534, 3.295, 3.086], [1.495, 9.294, 1.293], [3.605, 10.873, 8.393], [8.531, 6.71, 0.392], [2.907, 0.295, 4.545], [1.832, 8.84, 9.589], [6.572, 3.434, 9.276], [4.654, 5.533, 10.163], [4.383, 8.285, 8.409], [3.247, 4.428, 5.526], [10.66, 9.021, 5.528], [9.059, 7.422, 6.781], [3.816, 10.203, 0.055], [9.41, 2.79, 8.768], [7.848, 2.853, 6.596], [2.891, 1.875, 10.086], [5.285, 1.784, 7.419], [3.912, 6.84, 6.234], [7.748, 2.101, 0.666], [3.035, 7.373, 0.432], [2.093, 9.142, 5.277], [4.54, 9.297, 5.883], [5.516, 1.023, 9.941], [9.719, 10.567, 1.101], [4.895, 2.414, 5.183], [7.299, 10.094, 2.668], [10.378, 5.773, 2.128], [7.831, 8.412, 9.135], [0.869, 7.341, 3.826], [1.525, 2.694, 4.696], [0.837, 6.818, 6.445], [1.067, 3.56, 9.276], [0.564, 1.072, 8.732], [6.908, 7.102, 2.842], [8.842, 10.026, 7.136], [4.663, 5.746, 1.822], [6.264, 10.367, 8.001], [9.598, 8.259, 2.254], [8.212, 0.536, 9.688], [3.633, 0.806, 1.994], [2.411, 2.137, 7.049], [5.361, 5.562, 4.358], [10.619, 2.93, 6.532], [0.68, 0.556, 5.922], [6.167, 1.657, 2.904], [6.773, 4.42, 2.429], [4.999, 2.817, 0.883], [10.18, 5.441, 4.73], [9.278, 4.974, 7.36], [10.473, 2.091, 0.066], [3.626, 9.047, 3.109], [5.27, 4.61, 6.943], [6.33, 7.556, 6.7], [5.138, 10.824, 4.044], [8.212, 8.792, 4.747], [2.648, 4.221, 0.341], [0.572, 10.509, 3.417], [6.896, 6.089, 8.961]], "Si": [[2.453, 3.881, 4.176], [6.699, 0.26, 3.656], [9.117, 8.935, 6.028], [10.832, 2.385, 9.469], [5.191, 0.513, 8.409], [1.359, 10.584, 4.776], [4.567, 5.473, 5.743], [1.607, 8.141, 0.088], [0.236, 5.849, 3.539], [3.902, 9.813, 4.504], [9.193, 3.376, 7.262], [4.512, 6.661, 0.344], [9.859, 6.98, 1.19], [1.002, 2.12, 6.123], [6.061, 5.77, 2.902], [2.603, 3.538, 9.813], [0.954, 7.948, 5.334], [4.826, 8.056, 6.884]]}}, "structure_relaxed_by_dft": {"cubic_cell_side_angstrom": 10.88, "positions_angstrom": {"Al": [[6.472, 1.958, 5.945], [6.577, 2.855, 1.717], [9.127, 0.987, 0.309], [7.604, 7.119, 7.738], [5.578, 4.747, 8.832], [4.184, 1.175, 0.304], [3.48, 9.294, 9.396], [4.048, 3.068, 6.834], [7.9, 10.057, 8.554], [7.905, 8.501, 3.053], [10.743, 9.667, 2.059], [7.096, 1.977, 9.88], [4.299, 1.552, 3.592], [3.905, 4.057, 1.478], [7.18, 7.203, 10.272], [3.15, 9.948, 1.715], [10.136, 6.028, 6.349], [2.241, 1.099, 8.537]], "O": [[0.205, 7.31, 0.21], [5.726, 7.666, 0.262], [7.312, 0.745, 5.01], [3.675, 3.796, 8.571], [1.618, 4.958, 3.364], [3.528, 3.275, 3.076], [1.487, 9.258, 1.286], [3.594, 10.823, 8.367], [8.484, 6.666, 0.384], [2.886, 0.31, 4.534], [1.82, 8.812, 9.543], [6.565, 3.419, 9.237], [4.652, 5.496, 10.154], [4.389, 8.24, 8.401], [3.229, 4.417, 5.513], [10.663, 9.018, 5.509], [9.046, 7.418, 6.724], [3.811, 10.155, 0.058], [9.373, 2.803, 8.76], [7.814, 2.853, 6.569], [2.887, 1.863, 10.05], [5.271, 1.767, 7.397], [3.891, 6.831, 6.213], [7.729, 2.088, 0.674], [3.02, 7.342, 0.422], [2.11, 9.123, 5.254], [4.528, 9.287, 5.891], [5.503, 1.009, 9.919], [9.69, 10.508, 1.079], [4.86, 2.4, 5.175], [7.255, 10.074, 2.618], [10.336, 5.727, 2.112], [7.833, 8.366, 9.085], [0.864, 7.321, 3.8], [1.503, 2.694, 4.684], [0.855, 6.789, 6.424], [1.067, 3.553, 9.233], [0.549, 1.063, 8.709], [6.887, 7.097, 2.841], [8.837, 10.022, 7.114], [4.642, 5.74, 1.83], [6.257, 10.318, 7.983], [9.57, 8.218, 2.243], [8.193, 0.537, 9.656], [3.611, 0.794, 1.989], [2.399, 2.132, 7.039], [5.341, 5.545, 4.347], [10.582, 2.967, 6.531], [0.658, 0.568, 5.919], [6.126, 1.661, 2.901], [6.756, 4.416, 2.412], [4.983, 2.806, 0.874], [10.156, 5.411, 4.72], [9.205, 4.998, 7.352], [10.45, 2.087, 0.086], [3.609, 8.995, 3.106], [5.259, 4.594, 6.922], [6.325, 7.519, 6.663], [5.109, 10.776, 4.03], [8.216, 8.818, 4.704], [2.628, 4.209, 0.353], [0.557, 10.488, 3.4], [6.857, 6.065, 8.918]], "Si": [[2.446, 3.866, 4.158], [6.663, 0.259, 3.638], [9.108, 8.939, 5.997], [10.795, 2.384, 9.45], [5.179, 0.498, 8.385], [1.332, 10.56, 4.768], [4.55, 5.459, 5.731], [1.591, 8.107, 0.077], [0.237, 5.822, 3.518], [3.867, 9.77, 4.507], [9.141, 3.391, 7.259], [4.5, 6.644, 0.348], [9.816, 6.936, 1.177], [0.986, 2.132, 6.118], [6.043, 5.763, 2.898], [2.601, 3.531, 9.785], [0.973, 7.921, 5.311], [4.825, 8.031, 6.869]]}}, "run_times": ["melt and quench on the learned potential PET-MAD-S 1.6, 2 runs (99 atoms): 3,460 to 3,721 s each on 4 vCPUs (Intel Xeon).", "r²SCAN+rVV10 relaxation in VASP, 6 runs (96 to 99 atoms): 230 to 810 s each on 16 vCPUs (AMD EPYC, Intel Xeon).", "r²SCAN response to a field in VASP, 4 runs (96 to 99 atoms): 563 to 1,043 s each on 16 vCPUs (AMD EPYC, Intel Xeon).", "r²SCAN+rVV10 force constants in VASP, 4 runs (96 to 99 atoms): 433 to 552 s each on 16 vCPUs (AMD EPYC, Intel Xeon).", "r²SCAN+rVV10 elastic constants in VASP, 6 runs (96 to 99 atoms): 531 to 950 s each on 16 vCPUs (AMD EPYC, Intel Xeon).", "HSE06 levels in VASP, 4 runs (96 to 99 atoms): 93 to 117 s each on 16 vCPUs (AMD EPYC, Intel Xeon).", "r²SCAN optical spectrum in VASP, 4 runs (96 to 99 atoms): 354 to 503 s each on 16 vCPUs (AMD EPYC, Intel Xeon).", "melt and quench on the learned potential PET-MAD-S 1.6 (with VASP's single points, to correct its pressure), 4 runs (96 atoms): 4,427 to 5,344 s each on 4 vCPUs (AMD EPYC, Intel Xeon)."]}